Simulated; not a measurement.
{"title": "Diffusion of Na through Ta, by vacancies", "series": ["Guests in Ta, on the host's site", "Na in elemental metals, on the host's site"], "method": "Plane-wave PAW DFT in our DFT code, in a neutral periodic cell of the ideal crystal, of fixed size, at 0 K, with no zero-point energy or spin–orbit coupling. The learned potential PET-OMat-S 1.0 proposed starting structures, and gives none of the values. r²SCAN relaxed them with quicker settings: a 2×2×2 k-mesh, a smearing of 0.2 eV, coarser grids, larger cores for a host's late metals, and plane waves that fade out around 390 eV. r²SCAN's energies are single points at those structures, on a 5×5×5 mesh (interpolated from a coarser one) with that cutoff at 390 eV and a search for lower electronic and magnetic states, and are extrapolated from a smearing of 0.1 eV to none. PBEsol, RPBE and optB86b-vdW gave single points on the coarse mesh, with spin only where r²SCAN has moments and with those structures stretched to each one's own lattice, and take r²SCAN's correction for the mesh. Tantalum has 13 valence electrons.", "search": "The potential found 3 forms and tried 20 paths between them. r²SCAN then made 4 relaxations, screened the saddles that could matter by single points, and made 2 climbing-image elastic bands, from bent starts. No saddle's vibrations were calculated. The search allows one vacancy, within 5.2 Å of the guest, and at most one host atom on a wrong site, so it leaves out clusters of vacancies. This is diffusion through the perfect lattice, while in a real film grain boundaries are often much faster.", "definitions": "The migration barrier is the highest saddle of the lowest path found on which the guest can travel without end, over the defect's lowest form. The pair has to travel as a whole, so the vacancy must also get round the guest, or leave it and come back. A binding energy is positive where the two attract. The activation energies are the highest saddle over the lone guest on its site, with and without the cost of making the vacancy, and hold at low temperature while few guests are paired. But where a vacancy costs less than the binding energy, most guests on these sites are paired in equilibrium, so the one with equilibrium vacancies counts from the pair, and equals the migration barrier. Clusters aren't allowed for. A guest that prefers another sort of site has to pay that difference too. A removed host atom joins the host. A relaxation volume is by how much the defect would swell a free crystal, and directions are on the conventional cell's three axes.", "known_errors": "Against measurements, the main method's activation energies were 7% off on average (0.23 eV, and at worst 32% too low, for Pt in Pt) for self-diffusion in 9 metals, and 6% off on average (0.22 eV, and at worst 17% too high, for Al in Zr) for 14 solutes in Ni, W, Ti and Zr. Differences between guests in one host were off by 0.28 eV, which is 74% of their mean size, and 10 of the 11 over 0.3 eV had the right sign. That misses our mark for the differences. The barrier wasn't checked apart from the other terms. In tests, a final mesh 1.6 times as dense moved 9 barriers by 0.01 eV on average (0.4% of their size, and 0.03 eV at most), and 21 vacancies' formation energies by 0.03 eV on average (1.4% of their size, and 0.13 eV at most). Cells of twice the size moved 14 barriers by 0.09 eV on average (3.0% of their size, and 0.39 eV at most), and 12 vacancies' formation energies by 0.07 eV on average (2.3% of their size, and 0.29 eV at most). VASP in our DFT code's place moved 7 barriers by 0.01 eV on average (0.3% of their size, and 0.02 eV at most), and 4 vacancies' formation energies by 0.01 eV on average (0.3% of their size, and 0.02 eV at most). The search can miss a lower path or form. Of 53 routes that a test searched again, twice as hard and with other potentials, 4 ended with a saddle or a resting form over 0.1 eV lower, and 2 with one that much higher, by up to 23% of the barrier. Binding energies are less sure in proportion. The denser mesh moved 7 of them by 0.03 eV on average (9% of their size, and 0.06 eV at most), and the larger cells moved 10 by 0.04 eV (10%, and 0.14 eV at most).", "host": {"name": "Ta", "structure": "body-centred cubic", "space_group": "Im-3m (229)", "r²SCAN lattice constants, Å": [3.305, 3.305, 3.305], "r²SCAN bulk modulus, GPa": 201, "supercell": "108 sites, at least 14.02 Å from their images"}, "values": {"migration barrier, eV": {"r²SCAN": 0.84, "PBEsol": 0.87, "RPBE": 0.77, "optB86b-vdW": 0.85}, "vacancy's formation energy, eV": {"r²SCAN": 3.17, "PBEsol": 3.27, "RPBE": 2.95, "optB86b-vdW": 3.19}, "activation energy with equilibrium vacancies, eV": {"r²SCAN": 3.48, "PBEsol": 3.54, "RPBE": 3.2, "optB86b-vdW": 3.45}, "binding energy of the lowest pair, eV": {"r²SCAN": 0.53, "PBEsol": 0.61, "RPBE": 0.52, "optB86b-vdW": 0.58}, "activation energy at a fixed concentration of vacancies, eV": {"r²SCAN": 0.31, "PBEsol": 0.26, "RPBE": 0.25, "optB86b-vdW": 0.27}, "r²SCAN binding energy of a pair 4.67 Å apart, partly with the quicker settings, eV": 0.08, "the path's highest hop that moves the guest": {"in which": "the guest moves 2.03 Å", "its top over the lowest pair, eV": {"r²SCAN": 0.17, "PBEsol": 0.17, "RPBE": 0.17, "optB86b-vdW": 0.17}}, "directions": "That barrier is for travel in all three dimensions.", "agreement": "r²SCAN, PBEsol, RPBE and optB86b-vdW put the migration barrier from 0.77 to 0.87 eV, a spread of 12% of r²SCAN's value."}, "rates": {"about": "Each is log₁₀ of a rate in s⁻¹, as ν exp(−E/kT) with that functional's energy. ν is 2 THz, the frequency in a sine-shaped well of the limiting hop's r²SCAN height, length and mass. That leaves out the entropy and the number of equivalent hops, which can add two or more decades, and an error of 0.1 eV is 0.75 decades at 400 °C.", "one pair's passages over the highest saddle": {"100 °C": {"r²SCAN": 0.9, "PBEsol": 0.5, "RPBE": 1.8, "optB86b-vdW": 0.8}, "400 °C": {"r²SCAN": 6.0, "PBEsol": 5.8, "RPBE": 6.5, "optB86b-vdW": 5.9}, "800 °C": {"r²SCAN": 8.3, "PBEsol": 8.2, "RPBE": 8.7, "optB86b-vdW": 8.3}}, "one guest atom's, with equilibrium vacancies": {"100 °C": {"r²SCAN": -34.7, "PBEsol": -35.5, "RPBE": -30.9, "optB86b-vdW": -34.3}, "400 °C": {"r²SCAN": -13.8, "PBEsol": -14.2, "RPBE": -11.7, "optB86b-vdW": -13.6}, "800 °C": {"r²SCAN": -4.0, "PBEsol": -4.3, "RPBE": -2.7, "optB86b-vdW": -3.9}}}, "the lowest form, in r²SCAN": {"form": "The guest is on a site of Ta, 0.42 Å from its centre. Empty site: Ta (2.4 Å from the guest).", "guest's nearest atoms' distances, Å": {"Ta": [2.89, 2.89, 2.89, 3.03, 3.03, 3.04, 3.1, 3.11, 3.11, 3.22, 3.61, 3.61, 3.61]}, "guest's Bader charge, e": 0.71, "guest's Bader volume, Å³": 7.7, "guest's moment, μB": 0.0, "relaxation volume, Å³": -3.9, "atoms around the guest (x y z from it, Å)": "Ta 1.43 1.44 2.06; Ta 1.43 -2.06 -1.44; Ta -2.05 1.44 -1.44; Ta -1.90 -1.89 -1.43; Ta -1.89 1.43 1.89; Ta 1.42 -1.90 1.90; Ta 3.09 -0.20 0.20; Ta -0.20 -0.20 -3.10; Ta -0.20 3.10 0.20; Ta -1.87 -1.86 1.86"}, "the highest saddle, in r²SCAN": {"on a hop in which": "an atom of Ta moves 2.44 Å", "that atom's nearest atoms' distances, Å": {"Ta": [2.75, 2.79, 2.8, 2.81, 2.83, 2.84, 3.4, 3.42, 3.44, 3.46, 3.48], "Na": [3.32]}, "guest's nearest atoms' distances, Å": {"Ta": [2.89, 2.9, 2.91, 3.01, 3.02, 3.02, 3.15, 3.16, 3.18, 3.2, 3.32, 3.53, 3.53, 3.53]}, "guest's Bader charge, e": 0.71, "guest's Bader volume, Å³": 7.4, "guest's moment, μB": 0.0, "relaxation volume, Å³": -3.8, "atoms around the guest (x y z from it, Å)": "Ta 1.52 -1.52 1.93; Ta -1.95 -1.53 -1.51; Ta 1.51 1.97 -1.52; Ta -1.85 1.85 -1.50; Ta -1.84 -1.48 1.87; Ta 1.47 1.85 1.88; Ta -1.83 1.82 1.81; Ta -0.14 0.14 -3.15; Ta 3.17 0.25 0.15; Ta -0.24 -3.18 0.16; Ta 2.29 -2.30 -0.69"}, "path": {"about": "Energies here are r²SCAN's with the quicker settings, over form A, which is the lowest with the final ones. These hops can be repeated without end, and each round advances the guest by 0.95 Å along [1 -1 1] on average.", "forms": {"A": {"energy, eV": 0.0, "form": "The guest is on a site of Ta, 0.42 Å from its centre. Empty site: Ta (2.4 Å from the guest)."}, "B": {"energy, eV": 0.45, "form": "The guest is on a site of Ta, 0.08 Å from its centre. Empty site: Ta (4.6 Å from the guest)."}}, "hops": [{"from": "A", "to": "B", "in which": "an atom of Ta moves 2.44 Å", "top, eV": 0.87}, {"from": "B", "to": "A", "in which": "an atom of Ta moves 2.44 Å", "top, eV": 0.87}, {"from": "A", "to": "A", "in which": "the guest moves 2.03 Å", "top, eV": 0.17}]}, "run_times": ["r²SCAN relaxation of the perfect supercell, in our DFT code (108 atoms): 93 s on 16 vCPUs (AMD EPYC).", "r²SCAN single points at the full cutoff, on the fine mesh with a search for lower electronic states, and on the coarse mesh, in our DFT code, 6 runs (107 to 108 atoms): 811 to 1,912 s each on 16 vCPUs (AMD EPYC, Intel Xeon).", "single points in PBEsol, RPBE, optB86b-vdW, in our DFT code, 4 runs (107 to 108 atoms): 147 to 765 s each on 8 vCPUs (AMD EPYC, Intel Xeon).", "relaxations of a reference crystal or molecule in each functional, in our DFT code, 4 runs (1 to 2 atoms): 5 to 18 s each on 8 vCPUs (AMD EPYC).", "a search for forms and paths with the learned potential PET-OMat-S 1.0, which only proposes structures (107 atoms): 168 s on 8 vCPUs (AMD EPYC).", "a stretch of the search for the lowest path, which is many r²SCAN relaxations and elastic bands, in our DFT code (107 atoms): 1,277 s on 16 vCPUs (AMD EPYC).", "a search for single sites' forms with the learned potential PET-OMat-S 1.0, which only proposes structures, 2 runs (107 to 108 atoms): 43 to 107 s each on 4 vCPUs (AMD EPYC, Intel Xeon).", "r²SCAN relaxations of one site, in our DFT code, 2 runs (107 to 108 atoms): 90 to 278 s each on 8 vCPUs (AMD EPYC, Intel Xeon)."]}